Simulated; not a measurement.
{"formula": "SrGa2As2", "space_group": "P2/m", "property": "point defect", "of": {"defect": "O on As's site", "site": ["As", "2n", 0.2594, 0.5, 0.5343]}, "method": {"name": "r²SCAN supercell at one k-point, searched from several starting structures in PBEsol, corrected for its size, and set against HSE06's band edges", "program": "VASP 6.6.1, with our DFT code for the band edges and the permittivity, and pydefect 0.10.1 for the correction"}, "notes": ["O₂ is taken as no richer than at 1000 K and 1 bar, and all else is at 0 K."], "caution": "Some of these results are doubtful; see the notes after them.", "structure": {"cell": {"a": 9.621, "b": 4.056, "c": 12.559, "beta": 95.84}, "sites": [["Sr", "1a", 0, 0, 0], ["Sr", "1g", 0.5, 0, 0.5], ["Sr", "2n", 0.2011, 0.5, 0.2758], ["Ga", "2m", 0.1077, 0, 0.5633], ["Ga", "2m", 0.4, 0, 0.0533], ["Ga", "2n", 0.196, 0.5, 0.8238], ["Ga", "2n", 0.3932, 0.5, 0.7198], ["As", "2m", 0.0522, 0, 0.7576], ["As", "2m", 0.4504, 0, 0.2536], ["As", "2n", 0.244, 0.5, 0.0236], ["As", "2n", 0.2594, 0.5, 0.5343]], "relaxed_in": "r²SCAN", "starting_structure": "a calculated one from the Materials Project"}, "values": {"host_band_gap_eV": 0.83, "stable_charges": [1, 0, -1, -3], "further_charges_may_be_stable": true, "transition_levels": [{"charges": "+1/0", "above_valence_band_eV": 0.17, "below_conduction_band_eV": 0.65}, {"charges": "0/-1", "above_valence_band_eV": 0.41, "below_conduction_band_eV": 0.41}, {"charges": "-1/-3", "above_valence_band_eV": 0.48, "below_conduction_band_eV": 0.35}], "formation_energy_with_fermi_level_at_valence_band_top_eV": {"+1": 1.95, "0": 2.13, "-1": 2.54, "-3": 3.49}, "formation_energy_with_fermi_level_in_mid_gap_eV": 2.12, "growth_for_these_energies": {"favours_the_defect": "most", "chemical_potentials_from_elements_at_0_K_eV": {"O": -4.17, "As": -0.84}, "in_equilibrium_with": ["solid GaAs from the Materials Project", "solid SrGa₄ from the Materials Project", "solid SrGaAsO from Alexandria"]}, "unpaired_electrons": {"+1": 0, "0": 1, "-1": 0, "-3": 0}, "capture_of_a_carrier": {"charge_before": 0, "captures": "electron", "zero_phonon_line_eV": 0.41, "relaxation_energy_eV": 0.21, "mean_phonon_energy_meV": 19, "huang_rhys_factor": 11.2, "classical_barrier_to_nonradiative_capture_eV": 0.05, "emission_peak_if_radiative_eV": null, "emission_width_at_300_K_eV": null}}, "ground_state": {"method": "r²SCAN", "program": "our DFT code", "energy_above_hull_meV_per_atom": 0, "magnetic_order": "none"}, "notes_on_the_results": {"notes": ["Charges from +1 to −3 were calculated, in a supercell of 60 atoms whose images lie 9.6 Å apart. There, at one mean-value k-point, away from Γ, VASP relaxed 24 defect structures with PBEsol, and then, with r²SCAN, the best at each charge that the defect held. A relaxation stops, often at its first step in the second functional, once it is predicted to gain under 4 meV more in the first or 8 meV in the second, and that gain is counted. One that runs out of steps may have up to 50 meV left. The size correction (after Kumagai and Oba) uses a static permittivity of 16.7 to 18.6 by axis. Of three sites it is on the one that is lowest at a charge of +1, by 0.03 and 0.15 eV in PBEsol. Its other charges were started only there, and on another site its levels may differ. Of the four sites that As has, only three were calculated.", "Aligned by the mean electrostatic potential, HSE06's valence-band top lies 0.13 eV below r²SCAN's, and its conduction-band bottom 0.13 eV above r²SCAN's, whose gap is 0.57 eV with the supercell's settings. Unless it is said below, a deep level stays put while those edges move, so its depth changes by that edge's shift.", "The level (−1/−3) is where those two charges cross, but the charge −2 may be stable between them, since its hole might trap itself in so polar a crystal, and no distortion that would trap it was calculated. The charge of −1 may not be stable at all, since the state at a charge of −2 may lie lower.", "At a charge of +1, it has 1 Ga at 1.97 Å, where As had 3 Ga at 2.55 Å (of which 2 Ga are now 3.65 Å away), and lies 0.9 Å off the site, and one Sr atom has moved 1.1 Å towards the defect's site. At a charge of 0, with one unpaired electron and 41% of the atoms' spin on two Ga, it has 1 Ga at 1.96 Å, where As had 3 Ga at 2.55 Å (of which 2 Ga are now 3.56 to 3.62 Å away), and lies 1.0 Å off the site, and one Sr atom has moved 1.2 Å towards the defect's site. At a charge of −1, it has 1 Ga at 1.94 Å, where As had 3 Ga at 2.55 Å (of which 2 Ga are now 3.41 to 3.57 Å away), and lies 1.2 Å off the site, and one Sr atom has moved 1.3 Å towards the defect's site. At a charge of −3, it has 1 Ga at 1.95 Å and 2 Sr at 2.35 Å, where As had 3 Ga at 2.55 Å (of which 2 Ga are now 3.53 Å away), and lies 1.3 Å off the site, and one Ga atom has moved 2.1 Å towards the defect's site.", "At a charge of 0 the defect can capture an electron from the conduction-band bottom, which frees 0.41 eV. The atoms then move, by 3.4 amu^½ Å in mass-weighted distance, and give 0.21 eV to phonons, so the emission peaks at 0.20 eV. Of that relaxation, 0.04 eV is the correction for the cell's size, mostly for the ions' polarisation beyond it. The motion and its forces are only those within the cell. By the forces that set off that motion, the phonons' mean energy is 19 meV, and so the Huang–Rhys factor is 11. That makes the band 0.15 eV wide at half its height in the cold, and 0.25 eV at 300 K. The two states' parabolas cross 0.05 eV up, which is the classical barrier to capture without light. Any error in HSE06's gap passes into these energies. Stiff modes rule the phonons' mean energy, so the Huang–Rhys factor is a lower bound. By these energies so much of what the capture frees goes to phonons that it would hardly give light, so its peak and width are only for information. In our tests in GaN, this method's emission peaks were 0.15 to 0.9 eV too low.", "These further numbers aren't settled. A state at a charge of −2 isn't counted, since a carrier might trap itself more deeply. If it is counted, then by r²SCAN's own states, at +1, 0, −1, −2 and −3, the metastable (−2/−3) lies 0.38 eV below the conduction-band bottom.", "The charge 0 is stable by only 0.12 eV, which is within this method's error, so it may not be stable at all. Only the nearest neighbours are listed, so longer bonds may be left out.", "The remaining notes are on the crystal's structure and ground state.", "At its size, the gap in r²SCAN is typically 20 to 40% too narrow, by our tests, and can be under half the real one."], "on_the_method": {"known_error": "Twenty donors' levels were 0.15 eV from measured ones on average, but the seven deeper than 0.1 eV were 0.4 off and the worst 1.4; formation energies were 0.5 eV off for Schottky and Frenkel pairs, nearly all in halides, and a like calculation of neutral oxygen vacancies was 0.8 eV off."}}, "run_times": {"this_property": ["Our DFT code, r²SCAN single point (20 atoms, 24 k-points): 19 s on 4 vCPUs (Intel Xeon 6975P-C).", "Our DFT code, HSE06 single point with band energies (20 atoms, 36 k-points, bands at 2 k-points): 31 min on 32 vCPUs (AMD EPYC).", "Our DFT code, r²SCAN single point with band energies (20 atoms, 48 k-points, bands at 4 k-points): 12 s on 16 vCPUs (AMD EPYC).", "Our DFT code, r²SCAN DFPT Γ-point phonons, permittivity and Born charges with their ground state (20 atoms, 84 k-points, further k-points of its own for the field's response): 9.8 min on 16 vCPUs (AMD EPYC).", "pydefect, finite-size charge corrections, 27 runs: 2 to 3 s each on 4 vCPUs, summing to 56 s.", "Its runs, timed or not, include those on the perfect crystal, and any on an element, but not those behind its hull of competing phases."]}}